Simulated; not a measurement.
{"material": "amorphous InTaO₄ on GaN", "family": "amorphous insulators on GaN and silicon carbide", "design": {"channel": "GaN", "host": "In", "guest": "Ta", "share": 0.5, "nitrogen": 0}, "what": "one periodic stack of amorphous InTaO₄ and GaN(0001), with two interfaces", "formula": "Ga120In18Ta18H18N120O81", "method": "Quenched from the melt with the learned potential PET-MAD, and partly relaxed in r²SCAN with the channel's inner planes held. The barriers use this stack's line-up, HSE06 edges for the channel, and dielectric-dependent PBE0 edges for the vibrating glass. The channel is two mirrored halves, whose backs are capped with hydrogen and face each other across a gap.", "check_against_measurements": {"summary": "Barriers for holes were compared with 18 photoemission values from three groups, mostly of simple oxides on GaN. A change of insulator within one group's values was 0.63 eV off, against 1.03 eV for predicting no change, but among the metal oxides alone it was hardly better than predicting no change. Barriers for electrons failed the same check (1.6 eV off, no better than no change), and oxynitrides, the interface's own dipole and the other properties are unchecked.", "properties": {"barrier for holes": {"bar": "missed, with an error in a change of 0.63 eV, where 0.5 was allowed and predicting no change gives 1.03", "least_change_taken_as_resolved": "0.65 eV"}}, "failed": {"barrier for electrons": "an error in a change of 1.63 eV, against a bar of 0.50 and 1.60 for predicting no change"}}, "known_limit": "Against 12 measured cases on GaN and SiC, ten of this method's conduction edges were within about 0.8 eV, as often high as low. MgO's was about 3 eV too low, and that of an oxide of Al and Ti 1.5 eV too high. So a change in the barrier for electrons between insulators was no better than predicting none.", "caveats": ["By our own rule, a cell is partly crystallised if its cations' strongest Bragg peak is over half a perfect crystal's. Glassy ones have 0.15 to 0.4 of it, and some lie between.", "The hybrid's gaps of these glasses can miss those of real films by about 2 eV either way. Silica's is 9.9 eV against a measured 8.9 (Afanas'ev and Stesmans, 2000), and MgO's barriers on GaN are 2.3 eV for holes and 0.1 for electrons, against a measured 1.2 and 2.8 (Supardan and colleagues, 2019)."], "against_photoemission": "This very pair wasn't compared. In the check's Ta₂O₅ on GaN, the insulator's conduction edge over the channel's valence edge is 0.78 eV above one group's measured value, and the barrier for holes is 0.44 eV above one group's measured value. This design may miss by another amount.", "quench_ps": 13.8, "partly_crystallised": false, "strongest_bragg_peak_of_the_cations": 0.33, "barriers_ev": {"electrons": 0.119, "holes": 1.442}, "r2scan_gap_at_one_k_point_ev": 2.174, "largest_force_left_ev_angstrom": 0.116, "structure_from_learned_potential": {"lattice_angstrom": [[9.567, 5.524, 0.0], [-9.567, 5.524, 0.0], [0.0, 0.0, 46.639]], "sites_fractional": [["Ga", 0.9983, 0.4996, 0.5997], ["Ga", 0.1637, 0.8288, 0.6023], ["Ga", 0.9986, 0.9972, 0.6024], ["Ga", 0.1698, 0.3356, 0.6014], ["Ga", 0.3272, 0.6669, 0.6048], ["Ga", 0.3335, 0.1649, 0.6011], ["Ga", 0.4995, 0.4959, 0.6016], ["Ga", 0.6612, 0.8267, 0.6021], ["Ga", 0.502, 0.0006, 0.6008], ["Ga", 0.6658, 0.3312, 0.6002], ["Ga", 0.8311, 0.6657, 0.6017], ["Ga", 0.8332, 0.1665, 0.6008], ["N", 0.165, 0.6656, 0.5872], ["N", 0.3318, 0.9964, 0.5884], ["N", 0.1654, 0.1648, 0.5883], ["N", 0.3356, 0.5038, 0.5889], ["N", 0.4959, 0.83, 0.5888], ["N", 0.4994, 0.331, 0.5869], ["N", 0.665, 0.663, 0.5874], ["N", 0.83, 0.9962, 0.5888], ["N", 0.6687, 0.1672, 0.5866], ["N", 0.8299, 0.4998, 0.587], ["N", 0.9982, 0.832, 0.5884], ["N", 0.001, 0.3325, 0.5876], ["Ga", 0.1673, 0.667, 0.546], ["Ga", 0.333, 0.9993, 0.5463], ["Ga", 0.1664, 0.1663, 0.5463], ["Ga", 0.334, 0.5015, 0.5467], ["Ga", 0.4989, 0.832, 0.5467], ["Ga", 0.5001, 0.3334, 0.5457], ["Ga", 0.6666, 0.666, 0.546], ["Ga", 0.8327, 0.9991, 0.5465], ["Ga", 0.6671, 0.167, 0.5454], ["Ga", 0.8327, 0.5003, 0.5456], ["Ga", 0.9998, 0.833, 0.5464], ["Ga", 0.0002, 0.3332, 0.5459], ["N", 0.0, 0.5, 0.5322], ["N", 0.1667, 0.8333, 0.5322], ["N", 0.0, 0.0, 0.5322], ["N", 0.1667, 0.3333, 0.5322], ["N", 0.3333, 0.6667, 0.5322], ["N", 0.3333, 0.1667, 0.5322], ["N", 0.5, 0.5, 0.5322], ["N", 0.6667, 0.8333, 0.5322], ["N", 0.5, 0.0, 0.5322], ["N", 0.6667, 0.3333, 0.5322], ["N", 0.8333, 0.6667, 0.5322], ["N", 0.8333, 0.1667, 0.5322], ["Ga", 0.0, 0.5, 0.4902], ["Ga", 0.1667, 0.8333, 0.4902], ["Ga", 0.0, 0.0, 0.4902], ["Ga", 0.1667, 0.3333, 0.4902], ["Ga", 0.3333, 0.6667, 0.4902], ["Ga", 0.3333, 0.1667, 0.4902], ["Ga", 0.5, 0.5, 0.4902], ["Ga", 0.6667, 0.8333, 0.4902], ["Ga", 0.5, 0.0, 0.4902], ["Ga", 0.6667, 0.3333, 0.4902], ["Ga", 0.8333, 0.6667, 0.4902], ["Ga", 0.8333, 0.1667, 0.4902], ["N", 0.1667, 0.6667, 0.4765], ["N", 0.3333, 1.0, 0.4765], ["N", 0.1667, 0.1667, 0.4765], ["N", 0.3333, 0.5, 0.4765], ["N", 0.5, 0.8333, 0.4765], ["N", 0.5, 0.3333, 0.4765], ["N", 0.6667, 0.6667, 0.4765], ["N", 0.8333, 1.0, 0.4765], ["N", 0.6667, 0.1667, 0.4765], ["N", 0.8333, 0.5, 0.4765], ["N", 0.0, 0.8333, 0.4765], ["N", 1.0, 0.3333, 0.4765], ["Ga", 0.1667, 0.6667, 0.4345], ["Ga", 0.3333, 1.0, 0.4345], ["Ga", 0.1667, 0.1667, 0.4345], ["Ga", 0.3333, 0.5, 0.4345], ["Ga", 0.5, 0.8333, 0.4345], ["Ga", 0.5, 0.3333, 0.4345], ["Ga", 0.6667, 0.6667, 0.4345], ["Ga", 0.8333, 1.0, 0.4345], ["Ga", 0.6667, 0.1667, 0.4345], ["Ga", 0.8333, 0.5, 0.4345], ["Ga", 0.0, 0.8333, 0.4345], ["Ga", 1.0, 0.3333, 0.4345], ["N", 0.0, 0.5, 0.4208], ["N", 0.1667, 0.8333, 0.4208], ["N", 0.0, 0.0, 0.4208], ["N", 0.1667, 0.3333, 0.4208], ["N", 0.3333, 0.6667, 0.4208], ["N", 0.3333, 0.1667, 0.4208], ["N", 0.5, 0.5, 0.4208], ["N", 0.6667, 0.8333, 0.4208], ["N", 0.5, 0.0, 0.4208], ["N", 0.6667, 0.3333, 0.4208], ["N", 0.8333, 0.6667, 0.4208], ["N", 0.8333, 0.1667, 0.4208], ["Ga", 0.0, 0.5, 0.3788], ["Ga", 0.1667, 0.8333, 0.3788], ["Ga", 0.0, 0.0, 0.3788], ["Ga", 0.1667, 0.3333, 0.3788], ["Ga", 0.3333, 0.6667, 0.3788], ["Ga", 0.3333, 0.1667, 0.3788], ["Ga", 0.5, 0.5, 0.3788], ["Ga", 0.6667, 0.8333, 0.3788], ["Ga", 0.5, 0.0, 0.3788], ["Ga", 0.6667, 0.3333, 0.3788], ["Ga", 0.8333, 0.6667, 0.3788], ["Ga", 0.8333, 0.1667, 0.3788], ["N", 0.1667, 0.6667, 0.3651], ["N", 0.3333, 1.0, 0.3651], ["N", 0.1667, 0.1667, 0.3651], ["N", 0.3333, 0.5, 0.3651], ["N", 0.5, 0.8333, 0.3651], ["N", 0.5, 0.3333, 0.3651], ["N", 0.6667, 0.6667, 0.3651], ["N", 0.8333, 1.0, 0.3651], ["N", 0.6667, 0.1667, 0.3651], ["N", 0.8333, 0.5, 0.3651], ["N", 0.0, 0.8333, 0.3651], ["N", 1.0, 0.3333, 0.3651], ["H", 0.3333, 1.0, 0.3433], ["H", 0.1667, 0.1667, 0.3433], ["H", 0.3333, 0.5, 0.3433], ["H", 0.5, 0.8333, 0.3433], ["H", 0.6667, 0.6667, 0.3433], ["H", 0.6667, 0.1667, 0.3433], ["H", 0.8333, 0.5, 0.3433], ["H", 0.0, 0.8333, 0.3433], ["H", 1.0, 0.3333, 0.3433], ["Ga", 0.0014, 0.503, 0.0011], ["Ga", 0.1675, 0.8338, 0.9989], ["Ga", 0.0008, 0.0012, 0.0002], ["Ga", 0.1668, 0.3331, 0.9997], ["Ga", 0.3345, 0.6671, 0.0003], ["Ga", 0.3377, 0.1696, 0.9997], ["Ga", 0.5001, 0.5033, 0.9998], ["Ga", 0.6716, 0.8403, 0.0004], ["Ga", 0.505, 0.0023, 0.9973], ["Ga", 0.6675, 0.3367, 0.0001], ["Ga", 0.8374, 0.6703, 0.0003], ["Ga", 0.8349, 0.1717, 0.0016], ["N", 0.169, 0.6694, 0.0136], ["N", 0.3366, 0.0006, 0.0121], ["N", 0.1693, 0.1675, 0.0132], ["N", 0.3335, 0.4997, 0.0141], ["N", 0.5008, 0.8346, 0.0133], ["N", 0.5022, 0.3382, 0.014], ["N", 0.6686, 0.6696, 0.013], ["N", 0.8379, 0.005, 0.0147], ["N", 0.6649, 0.1701, 0.014], ["N", 0.8333, 0.5022, 0.0144], ["N", 0.0023, 0.8354, 0.0142], ["N", 0.0039, 0.3378, 0.0141], ["Ga", 0.1672, 0.6674, 0.0554], ["Ga", 0.3343, 0.9999, 0.0546], ["Ga", 0.1671, 0.1668, 0.0552], ["Ga", 0.3335, 0.4998, 0.0556], ["Ga", 0.5001, 0.8339, 0.0551], ["Ga", 0.5006, 0.3343, 0.0555], ["Ga", 0.6669, 0.6669, 0.0552], ["Ga", 0.8342, 0.0004, 0.0559], ["Ga", 0.6657, 0.1669, 0.0554], ["Ga", 0.8329, 0.5001, 0.0558], ["Ga", 0.0005, 0.8336, 0.0556], ["Ga", 0.0009, 0.334, 0.0557], ["N", 0.0, 0.5, 0.0694], ["N", 0.1667, 0.8333, 0.0694], ["N", 0.0, 0.0, 0.0694], ["N", 0.1667, 0.3333, 0.0694], ["N", 0.3333, 0.6667, 0.0694], ["N", 0.3333, 0.1667, 0.0694], ["N", 0.5, 0.5, 0.0694], ["N", 0.6667, 0.8333, 0.0694], ["N", 0.5, 0.0, 0.0694], ["N", 0.6667, 0.3333, 0.0694], ["N", 0.8333, 0.6667, 0.0694], ["N", 0.8333, 0.1667, 0.0694], ["Ga", 0.0, 0.5, 0.1114], ["Ga", 0.1667, 0.8333, 0.1114], ["Ga", 0.0, 0.0, 0.1114], ["Ga", 0.1667, 0.3333, 0.1114], ["Ga", 0.3333, 0.6667, 0.1114], ["Ga", 0.3333, 0.1667, 0.1114], ["Ga", 0.5, 0.5, 0.1114], ["Ga", 0.6667, 0.8333, 0.1114], ["Ga", 0.5, 0.0, 0.1114], ["Ga", 0.6667, 0.3333, 0.1114], ["Ga", 0.8333, 0.6667, 0.1114], ["Ga", 0.8333, 0.1667, 0.1114], ["N", 0.1667, 0.6667, 0.1251], ["N", 0.3333, 1.0, 0.1251], ["N", 0.1667, 0.1667, 0.1251], ["N", 0.3333, 0.5, 0.1251], ["N", 0.5, 0.8333, 0.1251], ["N", 0.5, 0.3333, 0.1251], ["N", 0.6667, 0.6667, 0.1251], ["N", 0.8333, 1.0, 0.1251], ["N", 0.6667, 0.1667, 0.1251], ["N", 0.8333, 0.5, 0.1251], ["N", 0.0, 0.8333, 0.1251], ["N", 1.0, 0.3333, 0.1251], ["Ga", 0.1667, 0.6667, 0.1671], ["Ga", 0.3333, 1.0, 0.1671], ["Ga", 0.1667, 0.1667, 0.1671], ["Ga", 0.3333, 0.5, 0.1671], ["Ga", 0.5, 0.8333, 0.1671], ["Ga", 0.5, 0.3333, 0.1671], ["Ga", 0.6667, 0.6667, 0.1671], ["Ga", 0.8333, 1.0, 0.1671], ["Ga", 0.6667, 0.1667, 0.1671], ["Ga", 0.8333, 0.5, 0.1671], ["Ga", 0.0, 0.8333, 0.1671], ["Ga", 1.0, 0.3333, 0.1671], ["N", 0.0, 0.5, 0.1808], ["N", 0.1667, 0.8333, 0.1808], ["N", 0.0, 0.0, 0.1808], ["N", 0.1667, 0.3333, 0.1808], ["N", 0.3333, 0.6667, 0.1808], ["N", 0.3333, 0.1667, 0.1808], ["N", 0.5, 0.5, 0.1808], ["N", 0.6667, 0.8333, 0.1808], ["N", 0.5, 0.0, 0.1808], ["N", 0.6667, 0.3333, 0.1808], ["N", 0.8333, 0.6667, 0.1808], ["N", 0.8333, 0.1667, 0.1808], ["Ga", 0.0, 0.5, 0.2227], ["Ga", 0.1667, 0.8333, 0.2227], ["Ga", 0.0, 0.0, 0.2227], ["Ga", 0.1667, 0.3333, 0.2227], ["Ga", 0.3333, 0.6667, 0.2227], ["Ga", 0.3333, 0.1667, 0.2227], ["Ga", 0.5, 0.5, 0.2227], ["Ga", 0.6667, 0.8333, 0.2227], ["Ga", 0.5, 0.0, 0.2227], ["Ga", 0.6667, 0.3333, 0.2227], ["Ga", 0.8333, 0.6667, 0.2227], ["Ga", 0.8333, 0.1667, 0.2227], ["N", 0.1667, 0.6667, 0.2365], ["N", 0.3333, 1.0, 0.2365], ["N", 0.1667, 0.1667, 0.2365], ["N", 0.3333, 0.5, 0.2365], ["N", 0.5, 0.8333, 0.2365], ["N", 0.5, 0.3333, 0.2365], ["N", 0.6667, 0.6667, 0.2365], ["N", 0.8333, 1.0, 0.2365], ["N", 0.6667, 0.1667, 0.2365], ["N", 0.8333, 0.5, 0.2365], ["N", 0.0, 0.8333, 0.2365], ["N", 1.0, 0.3333, 0.2365], ["H", 0.3333, 1.0, 0.2583], ["H", 0.1667, 0.1667, 0.2583], ["H", 0.3333, 0.5, 0.2583], ["H", 0.5, 0.8333, 0.2583], ["H", 0.6667, 0.6667, 0.2583], ["H", 0.6667, 0.1667, 0.2583], ["H", 0.8333, 0.5, 0.2583], ["H", 0.0, 0.8333, 0.2583], ["H", 1.0, 0.3333, 0.2583], ["O", 0.5363, 0.1818, 0.6858], ["O", 0.09, 0.2298, 0.8759], ["In", 0.273, 0.5038, 0.671], ["O", 0.1474, 0.4725, 0.911], ["Ta", 0.4896, 0.7647, 0.8828], ["O", 0.9581, 0.7893, 0.8515], ["O", 0.0768, 0.3339, 0.8093], ["In", 0.0066, 0.4414, 0.7117], ["O", 0.6579, 0.4841, 0.6819], ["O", 0.7061, 0.0919, 0.8014], ["Ta", 0.4865, 0.3398, 0.9347], ["O", 0.2809, 0.2717, 0.8081], ["O", 0.39, 0.8704, 0.8106], ["O", 0.7031, 0.0483, 0.6931], ["Ta", 0.9403, 0.7994, 0.8062], ["O", 0.1566, 0.8931, 0.7986], ["O", 0.1584, 0.8854, 0.6958], ["O", 0.9589, 0.9912, 0.8185], ["O", 0.148, 0.828, 0.9597], ["In", 0.1785, 0.2063, 0.7209], ["In", 0.0975, 0.185, 0.835], ["O", 0.6702, 0.7092, 0.8655], ["O", 0.3167, 0.6324, 0.9614], ["O", 0.4285, 0.6541, 0.8476], ["Ta", 0.8207, 0.6852, 0.8778], ["O", 0.8228, 0.2761, 0.854], ["In", 0.8782, 0.4567, 0.8297], ["O", 0.6963, 0.8634, 0.9617], ["O", 0.8458, 0.1057, 0.7551], ["Ta", 0.6316, 0.6489, 0.6678], ["O", 0.4504, 0.6119, 0.9098], ["O", 0.8484, 0.6789, 0.9598], ["O", 0.1022, 0.3289, 0.6958], ["O", 0.6895, 0.1362, 0.9064], ["Ta", 0.2451, 0.4143, 0.7886], ["O", 0.6693, 0.3719, 0.9597], ["O", 0.0147, 0.9906, 0.9608], ["In", 0.6681, 0.2833, 0.8803], ["O", 0.2372, 0.0889, 0.7469], ["O", 0.8955, 0.8493, 0.7711], ["Ta", 0.8395, 0.506, 0.6637], ["O", 0.9724, 0.6274, 0.6893], ["O", 0.5272, 0.1616, 0.8441], ["O", 0.2491, 0.6016, 0.7846], ["Ta", 0.2906, 0.4937, 0.9356], ["O", 0.9942, 0.0485, 0.7008], ["In", 0.1138, 0.1633, 0.9199], ["O", 0.5029, 0.2452, 0.9047], ["O", 0.2093, 0.3505, 0.7522], ["Ta", 0.678, 0.1584, 0.6647], ["O", 0.3934, 0.8791, 0.6854], ["Ta", 0.769, 0.238, 0.768], ["O", 0.7799, 0.7862, 0.6927], ["In", 0.4907, 0.2917, 0.8144], ["O", 0.3802, 0.2022, 0.9613], ["O", 0.4484, 0.5478, 0.7917], ["O", 0.3653, 0.1837, 0.6396], ["Ta", 0.7019, 0.0353, 0.9374], ["O", 0.5539, 0.0331, 0.6386], ["O", 0.5246, 0.4526, 0.838], ["In", 0.9207, 0.2542, 0.8903], ["O", 0.4943, 0.5112, 0.9591], ["O", 0.9193, 0.3894, 0.7506], ["O", 0.1497, 0.8198, 0.6414], ["Ta", 0.8378, 0.5056, 0.938], ["O", 0.8519, 0.805, 0.9111], ["O", 0.474, 0.607, 0.6878], ["O", 0.6122, 0.8137, 0.8039], ["O", 0.1436, 0.9952, 0.9111], ["In", 0.4512, 0.7572, 0.7736], ["O", 0.7505, 0.675, 0.8135], ["In", 0.513, 0.9808, 0.7194], ["O", 0.6769, 0.5255, 0.9169], ["O", 0.969, 0.5073, 0.9625], ["O", 0.5427, 0.0021, 0.959], ["O", 0.8621, 0.4049, 0.9084], ["O", 0.973, 0.6393, 0.8027], ["O", 0.7287, 0.3418, 0.7966], ["O", 0.6378, 0.7735, 0.64], ["In", 0.9875, 0.8681, 0.6754], ["O", 0.8403, 0.1762, 0.6412], ["In", 0.1212, 0.6261, 0.8915], ["O", 0.8192, 0.6578, 0.6424], ["In", 0.0085, 0.1765, 0.6627], ["O", 0.9798, 0.676, 0.9101], ["O", 0.8264, 0.3428, 0.6849], ["In", 0.1824, 0.7021, 0.8139], ["O", 0.1755, 0.3383, 0.6406], ["Ta", 0.2101, 0.7694, 0.6761], ["O", 0.3236, 0.3387, 0.9185], ["O", 0.5896, 0.8588, 0.7405], ["In", 0.7898, 0.9513, 0.7198], ["In", 0.6565, 0.7004, 0.9348], ["O", 0.5073, 0.4753, 0.6413], ["O", 0.3463, 0.2945, 0.6926], ["Ta", 0.0282, 0.8595, 0.9364], ["Ta", 0.2922, 0.9962, 0.7707], ["O", 0.624, 0.1666, 0.7433], ["O", 0.9956, 0.0005, 0.6422], ["O", 0.3522, 0.8854, 0.7517], ["O", 0.9074, 0.1071, 0.9187], ["O", 0.7733, 0.5026, 0.8631], ["O", 0.1919, 0.607, 0.6981], ["O", 0.6325, 0.8686, 0.9101], ["O", 0.0848, 0.5784, 0.8487], ["O", 0.1739, 0.3334, 0.96], ["Ta", 0.5663, 0.6311, 0.8267], ["Ta", 0.5525, 0.0206, 0.8271], ["O", 0.4506, 0.1263, 0.7898], ["O", 0.5855, 0.9397, 0.8575], ["O", 0.6723, 0.3256, 0.6407], ["O", 0.8237, 0.1729, 0.9635], ["Ta", 0.4798, 0.3042, 0.6678], ["In", 0.8048, 0.9672, 0.7886], ["O", 0.2863, 0.6611, 0.6433], ["O", 0.966, 0.5036, 0.6379], ["O", 0.3316, 0.774, 0.8901]]}, "structure_after_r2scan": {"lattice_angstrom": [[9.567, 5.524, 0.0], [-9.567, 5.524, 0.0], [0.0, 0.0, 46.639]], "sites_fractional": [["Ga", 0.9979, 0.4998, 0.6], ["Ga", 0.1644, 0.8289, 0.6017], ["Ga", 0.9982, 0.9949, 0.6028], ["Ga", 0.1692, 0.3346, 0.6013], ["Ga", 0.3266, 0.666, 0.6044], ["Ga", 0.3332, 0.1641, 0.601], ["Ga", 0.4988, 0.4948, 0.6015], ["Ga", 0.6603, 0.8256, 0.602], ["Ga", 0.502, 0.9999, 0.601], ["Ga", 0.6655, 0.3308, 0.6002], ["Ga", 0.8289, 0.6637, 0.6012], ["Ga", 0.8336, 0.1663, 0.6009], ["N", 0.1644, 0.6648, 0.5871], ["N", 0.3328, 0.9967, 0.5883], ["N", 0.1645, 0.1632, 0.5885], ["N", 0.335, 0.5026, 0.5889], ["N", 0.4957, 0.8296, 0.5888], ["N", 0.4992, 0.3303, 0.587], ["N", 0.6635, 0.6622, 0.5872], ["N", 0.8301, 0.9956, 0.5892], ["N", 0.6688, 0.1667, 0.5869], ["N", 0.8295, 0.4986, 0.5869], ["N", 0.9975, 0.8304, 0.5884], ["N", 0.0007, 0.3328, 0.5878], ["Ga", 0.1671, 0.6668, 0.5459], ["Ga", 0.3334, 0.9995, 0.5462], ["Ga", 0.1663, 0.1661, 0.5463], ["Ga", 0.334, 0.5013, 0.5466], ["Ga", 0.4989, 0.8322, 0.5466], ["Ga", 0.5002, 0.3334, 0.5456], ["Ga", 0.6663, 0.6659, 0.5458], ["Ga", 0.8328, 0.999, 0.5466], ["Ga", 0.6671, 0.1669, 0.5455], ["Ga", 0.8327, 0.5001, 0.5456], ["Ga", 0.9997, 0.833, 0.5463], ["Ga", 0.0003, 0.3335, 0.5459], ["N", 0.0, 0.5, 0.5322], ["N", 0.1667, 0.8333, 0.5322], ["N", 0.0, 0.0, 0.5322], ["N", 0.1667, 0.3333, 0.5322], ["N", 0.3333, 0.6667, 0.5322], ["N", 0.3333, 0.1667, 0.5322], ["N", 0.5, 0.5, 0.5322], ["N", 0.6667, 0.8333, 0.5322], ["N", 0.5, 0.0, 0.5322], ["N", 0.6667, 0.3333, 0.5322], ["N", 0.8333, 0.6667, 0.5322], ["N", 0.8333, 0.1667, 0.5322], ["Ga", 0.0, 0.5, 0.4902], ["Ga", 0.1667, 0.8333, 0.4902], ["Ga", 0.0, 0.0, 0.4902], ["Ga", 0.1667, 0.3333, 0.4902], ["Ga", 0.3333, 0.6667, 0.4902], ["Ga", 0.3333, 0.1667, 0.4902], ["Ga", 0.5, 0.5, 0.4902], ["Ga", 0.6667, 0.8333, 0.4902], ["Ga", 0.5, 0.0, 0.4902], ["Ga", 0.6667, 0.3333, 0.4902], ["Ga", 0.8333, 0.6667, 0.4902], ["Ga", 0.8333, 0.1667, 0.4902], ["N", 0.1667, 0.6667, 0.4765], ["N", 0.3333, 1.0, 0.4765], ["N", 0.1667, 0.1667, 0.4765], ["N", 0.3333, 0.5, 0.4765], ["N", 0.5, 0.8333, 0.4765], ["N", 0.5, 0.3333, 0.4765], ["N", 0.6667, 0.6667, 0.4765], ["N", 0.8333, 1.0, 0.4765], ["N", 0.6667, 0.1667, 0.4765], ["N", 0.8333, 0.5, 0.4765], ["N", 0.0, 0.8333, 0.4765], ["N", 1.0, 0.3333, 0.4765], ["Ga", 0.1667, 0.6667, 0.4345], ["Ga", 0.3333, 1.0, 0.4345], ["Ga", 0.1667, 0.1667, 0.4345], ["Ga", 0.3333, 0.5, 0.4345], ["Ga", 0.5, 0.8333, 0.4345], ["Ga", 0.5, 0.3333, 0.4345], ["Ga", 0.6667, 0.6667, 0.4345], ["Ga", 0.8333, 1.0, 0.4345], ["Ga", 0.6667, 0.1667, 0.4345], ["Ga", 0.8333, 0.5, 0.4345], ["Ga", 0.0, 0.8333, 0.4345], ["Ga", 1.0, 0.3333, 0.4345], ["N", 0.0, 0.5, 0.4208], ["N", 0.1667, 0.8333, 0.4208], ["N", 0.0, 0.0, 0.4208], ["N", 0.1667, 0.3333, 0.4208], ["N", 0.3333, 0.6667, 0.4208], ["N", 0.3333, 0.1667, 0.4208], ["N", 0.5, 0.5, 0.4208], ["N", 0.6667, 0.8333, 0.4208], ["N", 0.5, 0.0, 0.4208], ["N", 0.6667, 0.3333, 0.4208], ["N", 0.8333, 0.6667, 0.4208], ["N", 0.8333, 0.1667, 0.4208], ["Ga", 0.0, 0.5, 0.3788], ["Ga", 0.1667, 0.8333, 0.3788], ["Ga", 0.0, 0.0, 0.3788], ["Ga", 0.1667, 0.3333, 0.3788], ["Ga", 0.3333, 0.6667, 0.3788], ["Ga", 0.3333, 0.1667, 0.3788], ["Ga", 0.5, 0.5, 0.3788], ["Ga", 0.6667, 0.8333, 0.3788], ["Ga", 0.5, 0.0, 0.3788], ["Ga", 0.6667, 0.3333, 0.3788], ["Ga", 0.8333, 0.6667, 0.3788], ["Ga", 0.8333, 0.1667, 0.3788], ["N", 0.1667, 0.6667, 0.3651], ["N", 0.3333, 1.0, 0.3651], ["N", 0.1667, 0.1667, 0.3651], ["N", 0.3333, 0.5, 0.3651], ["N", 0.5, 0.8333, 0.3651], ["N", 0.5, 0.3333, 0.3651], ["N", 0.6667, 0.6667, 0.3651], ["N", 0.8333, 1.0, 0.3651], ["N", 0.6667, 0.1667, 0.3651], ["N", 0.8333, 0.5, 0.3651], ["N", 0.0, 0.8333, 0.3651], ["N", 1.0, 0.3333, 0.3651], ["H", 0.3333, 1.0, 0.3433], ["H", 0.1667, 0.1667, 0.3433], ["H", 0.3333, 0.5, 0.3433], ["H", 0.5, 0.8333, 0.3433], ["H", 0.6667, 0.6667, 0.3433], ["H", 0.6667, 0.1667, 0.3433], ["H", 0.8333, 0.5, 0.3433], ["H", 0.0, 0.8333, 0.3433], ["H", 1.0, 0.3333, 0.3433], ["Ga", 0.9997, 0.5019, 0.0011], ["Ga", 0.1662, 0.8331, 0.999], ["Ga", 0.9997, 0.0003, 0.0004], ["Ga", 0.1657, 0.3324, 0.0001], ["Ga", 0.3331, 0.6661, 0.0002], ["Ga", 0.3362, 0.1686, 0.0001], ["Ga", 0.4988, 0.5024, 1.0], ["Ga", 0.6704, 0.8392, 0.0006], ["Ga", 0.5042, 0.0016, 0.9977], ["Ga", 0.666, 0.336, 0.0005], ["Ga", 0.8362, 0.6696, 0.0004], ["Ga", 0.8339, 0.1705, 0.0016], ["N", 0.1676, 0.6684, 0.0134], ["N", 0.3356, 0.9998, 0.0121], ["N", 0.168, 0.1666, 0.0133], ["N", 0.3327, 0.4993, 0.0141], ["N", 0.4997, 0.8336, 0.0132], ["N", 0.501, 0.3374, 0.014], ["N", 0.6676, 0.6688, 0.013], ["N", 0.8366, 0.004, 0.0147], ["N", 0.6645, 0.1698, 0.0139], ["N", 0.8321, 0.5016, 0.0144], ["N", 0.0014, 0.8345, 0.0142], ["N", 0.0024, 0.3369, 0.0141], ["Ga", 0.1671, 0.6673, 0.0554], ["Ga", 0.3341, 0.9997, 0.0547], ["Ga", 0.167, 0.1667, 0.0554], ["Ga", 0.3333, 0.4999, 0.0556], ["Ga", 0.4999, 0.8337, 0.0552], ["Ga", 0.5004, 0.3342, 0.0557], ["Ga", 0.6668, 0.6669, 0.0553], ["Ga", 0.8341, 0.0004, 0.056], ["Ga", 0.6656, 0.1668, 0.0555], ["Ga", 0.8328, 0.5001, 0.0559], ["Ga", 0.0004, 0.8335, 0.0557], ["Ga", 0.0007, 0.334, 0.0558], ["N", 0.0, 0.5, 0.0694], ["N", 0.1667, 0.8333, 0.0694], ["N", 0.0, 0.0, 0.0694], ["N", 0.1667, 0.3333, 0.0694], ["N", 0.3333, 0.6667, 0.0694], ["N", 0.3333, 0.1667, 0.0694], ["N", 0.5, 0.5, 0.0694], ["N", 0.6667, 0.8333, 0.0694], ["N", 0.5, 0.0, 0.0694], ["N", 0.6667, 0.3333, 0.0694], ["N", 0.8333, 0.6667, 0.0694], ["N", 0.8333, 0.1667, 0.0694], ["Ga", 0.0, 0.5, 0.1114], ["Ga", 0.1667, 0.8333, 0.1114], ["Ga", 0.0, 0.0, 0.1114], ["Ga", 0.1667, 0.3333, 0.1114], ["Ga", 0.3333, 0.6667, 0.1114], ["Ga", 0.3333, 0.1667, 0.1114], ["Ga", 0.5, 0.5, 0.1114], ["Ga", 0.6667, 0.8333, 0.1114], ["Ga", 0.5, 0.0, 0.1114], ["Ga", 0.6667, 0.3333, 0.1114], ["Ga", 0.8333, 0.6667, 0.1114], ["Ga", 0.8333, 0.1667, 0.1114], ["N", 0.1667, 0.6667, 0.1251], ["N", 0.3333, 1.0, 0.1251], ["N", 0.1667, 0.1667, 0.1251], ["N", 0.3333, 0.5, 0.1251], ["N", 0.5, 0.8333, 0.1251], ["N", 0.5, 0.3333, 0.1251], ["N", 0.6667, 0.6667, 0.1251], ["N", 0.8333, 1.0, 0.1251], ["N", 0.6667, 0.1667, 0.1251], ["N", 0.8333, 0.5, 0.1251], ["N", 0.0, 0.8333, 0.1251], ["N", 1.0, 0.3333, 0.1251], ["Ga", 0.1667, 0.6667, 0.1671], ["Ga", 0.3333, 1.0, 0.1671], ["Ga", 0.1667, 0.1667, 0.1671], ["Ga", 0.3333, 0.5, 0.1671], ["Ga", 0.5, 0.8333, 0.1671], ["Ga", 0.5, 0.3333, 0.1671], ["Ga", 0.6667, 0.6667, 0.1671], ["Ga", 0.8333, 1.0, 0.1671], ["Ga", 0.6667, 0.1667, 0.1671], ["Ga", 0.8333, 0.5, 0.1671], ["Ga", 0.0, 0.8333, 0.1671], ["Ga", 1.0, 0.3333, 0.1671], ["N", 0.0, 0.5, 0.1808], ["N", 0.1667, 0.8333, 0.1808], ["N", 0.0, 0.0, 0.1808], ["N", 0.1667, 0.3333, 0.1808], ["N", 0.3333, 0.6667, 0.1808], ["N", 0.3333, 0.1667, 0.1808], ["N", 0.5, 0.5, 0.1808], ["N", 0.6667, 0.8333, 0.1808], ["N", 0.5, 0.0, 0.1808], ["N", 0.6667, 0.3333, 0.1808], ["N", 0.8333, 0.6667, 0.1808], ["N", 0.8333, 0.1667, 0.1808], ["Ga", 0.0, 0.5, 0.2227], ["Ga", 0.1667, 0.8333, 0.2227], ["Ga", 0.0, 0.0, 0.2227], ["Ga", 0.1667, 0.3333, 0.2227], ["Ga", 0.3333, 0.6667, 0.2227], ["Ga", 0.3333, 0.1667, 0.2227], ["Ga", 0.5, 0.5, 0.2227], ["Ga", 0.6667, 0.8333, 0.2227], ["Ga", 0.5, 0.0, 0.2227], ["Ga", 0.6667, 0.3333, 0.2227], ["Ga", 0.8333, 0.6667, 0.2227], ["Ga", 0.8333, 0.1667, 0.2227], ["N", 0.1667, 0.6667, 0.2365], ["N", 0.3333, 1.0, 0.2365], ["N", 0.1667, 0.1667, 0.2365], ["N", 0.3333, 0.5, 0.2365], ["N", 0.5, 0.8333, 0.2365], ["N", 0.5, 0.3333, 0.2365], ["N", 0.6667, 0.6667, 0.2365], ["N", 0.8333, 1.0, 0.2365], ["N", 0.6667, 0.1667, 0.2365], ["N", 0.8333, 0.5, 0.2365], ["N", 0.0, 0.8333, 0.2365], ["N", 1.0, 0.3333, 0.2365], ["H", 0.3333, 1.0, 0.2583], ["H", 0.1667, 0.1667, 0.2583], ["H", 0.3333, 0.5, 0.2583], ["H", 0.5, 0.8333, 0.2583], ["H", 0.6667, 0.6667, 0.2583], ["H", 0.6667, 0.1667, 0.2583], ["H", 0.8333, 0.5, 0.2583], ["H", 0.0, 0.8333, 0.2583], ["H", 1.0, 0.3333, 0.2583], ["O", 0.5363, 0.1792, 0.6859], ["O", 0.0865, 0.226, 0.8751], ["In", 0.2681, 0.5019, 0.6704], ["O", 0.1393, 0.4647, 0.9111], ["Ta", 0.4809, 0.759, 0.8831], ["O", 0.9473, 0.7799, 0.8512], ["O", 0.0694, 0.3252, 0.8094], ["In", 0.0033, 0.4219, 0.7137], ["O", 0.6555, 0.4821, 0.6822], ["O", 0.6962, 0.0854, 0.802], ["Ta", 0.4822, 0.3358, 0.9351], ["O", 0.276, 0.2642, 0.8073], ["O", 0.3785, 0.8602, 0.8105], ["O", 0.7031, 0.0509, 0.6937], ["Ta", 0.9299, 0.7897, 0.8063], ["O", 0.1453, 0.8815, 0.798], ["O", 0.1723, 0.8973, 0.6954], ["O", 0.9518, 0.9829, 0.8186], ["O", 0.1433, 0.8234, 0.9597], ["In", 0.1784, 0.1997, 0.7209], ["In", 0.0937, 0.1773, 0.8345], ["O", 0.6624, 0.7026, 0.8655], ["O", 0.3147, 0.631, 0.9612], ["O", 0.4192, 0.6467, 0.8481], ["Ta", 0.8119, 0.6778, 0.8783], ["O", 0.8172, 0.2704, 0.8541], ["In", 0.8683, 0.4501, 0.8302], ["O", 0.6932, 0.8603, 0.9616], ["O", 0.8346, 0.0989, 0.7558], ["Ta", 0.6277, 0.6469, 0.6673], ["O", 0.4438, 0.6061, 0.9096], ["O", 0.8452, 0.6753, 0.9598], ["O", 0.1022, 0.3209, 0.6959], ["O", 0.6867, 0.1314, 0.9064], ["Ta", 0.236, 0.4058, 0.7883], ["O", 0.6649, 0.3693, 0.9598], ["O", 0.0085, 0.9841, 0.9611], ["In", 0.6613, 0.2759, 0.8807], ["O", 0.2363, 0.086, 0.7478], ["O", 0.8851, 0.8423, 0.7713], ["Ta", 0.8384, 0.5088, 0.664], ["O", 0.9693, 0.652, 0.6869], ["O", 0.5189, 0.1568, 0.8448], ["O", 0.2387, 0.5921, 0.7842], ["Ta", 0.2843, 0.4893, 0.9359], ["O", 0.99, 0.0421, 0.702], ["In", 0.1119, 0.1592, 0.918], ["O", 0.4968, 0.2388, 0.9054], ["O", 0.1996, 0.3437, 0.7517], ["Ta", 0.6798, 0.1597, 0.6645], ["O", 0.3914, 0.8652, 0.6853], ["Ta", 0.7567, 0.2295, 0.7687], ["O", 0.7741, 0.7831, 0.6929], ["In", 0.4899, 0.2878, 0.8138], ["O", 0.3754, 0.1988, 0.9615], ["O", 0.4386, 0.5403, 0.7919], ["O", 0.3652, 0.1815, 0.6396], ["Ta", 0.6986, 0.0315, 0.9378], ["O", 0.5559, 0.0325, 0.6389], ["O", 0.5131, 0.4445, 0.8379], ["In", 0.917, 0.2508, 0.8905], ["O", 0.4912, 0.5082, 0.9591], ["O", 0.9114, 0.381, 0.7522], ["O", 0.1557, 0.8224, 0.6407], ["Ta", 0.8337, 0.5017, 0.9383], ["O", 0.8457, 0.8006, 0.911], ["O", 0.4685, 0.6016, 0.6874], ["O", 0.6022, 0.8053, 0.8041], ["O", 0.1382, 0.989, 0.9108], ["In", 0.4431, 0.7495, 0.7733], ["O", 0.7395, 0.6653, 0.8132], ["In", 0.5075, 0.9766, 0.7188], ["O", 0.6729, 0.5225, 0.9167], ["O", 0.9649, 0.5026, 0.9625], ["O", 0.5406, 0.0008, 0.9593], ["O", 0.8567, 0.4008, 0.9085], ["O", 0.9615, 0.629, 0.8026], ["O", 0.7137, 0.3348, 0.797], ["O", 0.6341, 0.7724, 0.64], ["In", 0.9867, 0.8645, 0.6777], ["O", 0.8429, 0.1789, 0.6415], ["In", 0.113, 0.6188, 0.8918], ["O", 0.8051, 0.6476, 0.6413], ["In", 0.0083, 0.1702, 0.6626], ["O", 0.9735, 0.6713, 0.9101], ["O", 0.8287, 0.3499, 0.686], ["In", 0.1718, 0.6914, 0.8135], ["O", 0.173, 0.3344, 0.6406], ["Ta", 0.2068, 0.7681, 0.6755], ["O", 0.3195, 0.3353, 0.9185], ["O", 0.5822, 0.8524, 0.7402], ["In", 0.7831, 0.9458, 0.7202], ["In", 0.6506, 0.6962, 0.9346], ["O", 0.5042, 0.4718, 0.6413], ["O", 0.3474, 0.289, 0.6933], ["Ta", 0.0232, 0.8556, 0.9368], ["Ta", 0.2856, 0.9863, 0.7709], ["O", 0.6133, 0.1599, 0.7439], ["O", 0.9938, 0.9934, 0.6429], ["O", 0.3459, 0.8779, 0.7513], ["O", 0.9051, 0.1022, 0.9183], ["O", 0.7621, 0.4943, 0.8633], ["O", 0.1706, 0.5951, 0.6964], ["O", 0.6246, 0.8638, 0.9102], ["O", 0.0753, 0.5725, 0.849], ["O", 0.1719, 0.3319, 0.9604], ["Ta", 0.5567, 0.6237, 0.827], ["Ta", 0.5391, 0.0143, 0.827], ["O", 0.4413, 0.1111, 0.7917], ["O", 0.5716, 0.933, 0.8574], ["O", 0.6725, 0.325, 0.6409], ["O", 0.8226, 0.1696, 0.9634], ["Ta", 0.4793, 0.3016, 0.6678], ["In", 0.7956, 0.9601, 0.7892], ["O", 0.2842, 0.6582, 0.6428], ["O", 0.9657, 0.5071, 0.6383], ["O", 0.3231, 0.7675, 0.8908]]}, "definitions": "The barrier for holes is the channel's valence edge less the insulator's, and that for electrons is the insulator's conduction edge less the channel's. By our own rule, the glass's valence edge passes over one filled level for every 20 anions, which in oxides usually puts it 0.2 to 0.7 eV under the highest, and with nitrogen can put it further. Its conduction edge passes over up to as many empty levels that are spread over fewer than ten atoms.", "run_times": ["r²SCAN and HSE06 on the channel's crystal (4 atoms): 11 s on 16 vCPUs (Intel Xeon).", "melt, quench and vibrations of the glass with PET-MAD, 6 runs (108 atoms): 1,815 to 2,124 s each on 4 vCPUs (AMD EPYC).", "r²SCAN relaxation of the glass in the DFT code, 6 runs (108 atoms): 241 to 476 s each on 16 vCPUs (AMD EPYC).", "levels of the glass in the DFT code, once with HSE06 and twice with dielectric-dependent PBE0, 6 runs (108 atoms): 308 to 527 s each on 16 vCPUs (AMD EPYC, Intel Xeon).", "melt and quench of the insulator on the channel with PET-MAD, 10 runs (285 atoms): 1,039 to 3,995 s each on 16 vCPUs (AMD EPYC).", "r²SCAN relaxation of the stack in the DFT code, 10 runs (375 atoms): 354 to 911 s each on 16 vCPUs (AMD EPYC, Intel Xeon)."]}